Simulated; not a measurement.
{"formula": "SiC", "space_group": "R3m", "property": "a calculation that gave no result", "of": {"calculation": "a search for hops in a learned potential", "settings": {"ion": "C", "by": "interstitial"}}, "method": {"name": "a search for hops in a learned potential, for the crystal as relaxed in r²SCAN", "program": "UPET 0.3.1, and the DFT code"}, "notes": ["The remaining notes are on the crystal's structure and ground state.", "The gap in r²SCAN is typically 20 to 30% too narrow, by our tests."], "structure": {"cell": {"a": 3.079, "c": 52.864}, "sites": [["Si", "3a", 0, 0, 0], ["Si", "3a", 0, 0, 0.0953], ["Si", "3a", 0, 0, 0.2381], ["Si", "3a", 0, 0, 0.381], ["Si", "3a", 0, 0, 0.5238], ["Si", "3a", 0, 0, 0.6191], ["Si", "3a", 0, 0, 0.8095], ["C", "3a", 0, 0, 0.0357], ["C", "3a", 0, 0, 0.131], ["C", "3a", 0, 0, 0.2739], ["C", "3a", 0, 0, 0.4168], ["C", "3a", 0, 0, 0.5595], ["C", "3a", 0, 0, 0.6548], ["C", "3a", 0, 0, 0.8453]], "relaxed_in": "r²SCAN", "starting_structure": "a calculated one from the Materials Project"}, "ground_state": {"method": "r²SCAN", "program": "dft", "energy_above_hull_meV_per_atom": 0, "magnetic_order": "none"}, "notes_on_the_results": {"notes": ["No barrier is given for interstitial C, since the search in the learned potential failed to reach the saddle of a hop that may decide the barrier, and a second search, in PET-OMat, gave no sound path either. So DFT had no sound path to calculate. The search ran in the learned potential PET-MAD, in a supercell of 98 atoms that repeats every 8.1 Å, with the crystal's lattice held. The interstitial and its saddles were then relaxed again in a cell of 294 atoms (14.1 Å), whose energies are given. The potential has no notion of charge. The interstitial can rest in several forms. Form A is at (0.10, 0.20, 0.14), with 2 Si at 1.82 Å and 1 C at 1.28 Å. Form B, which is as low, is at (0.19, 0.10, 0.12), with 2 Si at 1.83 Å and 1 C at 1.28 Å. Form C, which is 0.07 eV higher, is at (0.11, 0.56, 0.09), with 2 Si at 1.82 Å and 1 C at 1.29 Å. Form D, which is 0.07 eV higher, is at (0.23, 0.47, 0.33), with 2 Si at 1.82 Å and 1 C at 1.28 Å. Form F, which is 0.09 eV higher, is at (0.57, 0.14, 0.17), with 2 Si at 1.82 Å and 1 C at 1.29 Å. Form E is 0.07 eV higher, G is 0.10 eV higher and H is 0.13 eV higher. Energies are counted from the interstitial's lowest form. The interstitial's lowest hops are one from form C to form C, of 0.70 Å, with its saddle at 0.81 eV; one from form B to form B, of 0.64 Å, at 0.95 eV; one from form A to form A, of 0.64 Å, at 0.98 eV; one from form D to form D, of 0.64 Å, at 1.01 eV; one from form F to form F, of 0.65 Å, at 1.02 eV. Of 80 candidate hops, 19 were followed to a saddle. As the potential relaxes them, without DFT, the hops that it followed to a saddle cross the crystal in the ab plane at 1.69 eV, which is at best an upper limit. That figure doesn't count as a value. Halfway along, and roughly relaxed by the potential in the smaller cell, 2 hops whose saddles weren't reached lie at 0.00 eV and 0.36 eV. The search broke down there, so that is no result. One of their bands had its highest image at 46.45 eV when given up, which is no result either. The search was then repeated with PET-OMat as the potential. As the potential relaxes them, without DFT, the hops that it followed to a saddle cross the crystal in the ab plane at 1.10 eV, which is at best an upper limit. That figure doesn't count as a value. Halfway along, and roughly relaxed by the potential in the smaller cell, one hop whose saddle wasn't reached lies at 1.48 eV. The search broke down there, so that is no result. Its band had its highest image at 28.46 eV when given up, which is no result either. Every barrier, place, length and energy here, but the perfect crystal's, comes from structures that the learned potential relaxed and DFT didn't. Fixed settings of the search for hops, unless a run says otherwise: BFGS relaxes the defect's forms to 0.015 eV/Å or for 150 steps, whichever comes first. Each hop is first relaxed halfway along, in up to 5 of the roomiest ways past the atoms in between. Only hops that may bear on a barrier, and a few more, get a band, by one of those ways. Another way gets one only if its middle lies below that band's top, so a lower way can be missed. A band starts with 5 to 9 images between its ends, and has springs of 1 eV/Å² and the improved tangent. FIRE moves it to 0.3 eV/Å or for 25 steps, and then, with its top image climbing and looser limits for the others, to 0.04 eV/Å or for 80 steps. A band that passes a resting place is split there. A top image that hasn't settled is then moved on its own, by BFGS. A hop is given up if its ends relax to other places, if over 0.12 eV/Å is left on its top image, or if an atom jumps over 2.2 Å between images. In a larger cell BFGS relaxes each form and saddle to 0.01 eV/Å or for 110 steps, with a saddle kept from moving along its unstable mode, or along its band if none is found. It counts as lost there if its fastest atom's distance to one of its 4 nearest neighbours changes by over 0.3 Å. Any band still running 120 minutes into the search is stopped, and so is any relaxation at 180 minutes. Fixed settings of the denser bands in PET-MAD: up to 12 hops that still have no saddle, and may decide the easiest path or the barrier that was asked for, get such bands from two starts, and keep the lower. Those have 7 to 35 images between their ends, whatever number the run has set, and springs of 5 eV/Å². FIRE moves them whole for up to 250 steps, and only then do their top images climb, by BFGS. They are given up 220 minutes into the search, and in this potential the search's other two limits on time are 180 minutes longer than usual. Within one search, any second potential only recalculates the energies, with no atom moved, and its figures aren't given here."]}, "run_times": {"this_calculation": ["The learned potential PET-MAD, relaxations and nudged elastic bands for an interstitial's hops, then single points of the smaller cell in PET-OMat (99 atoms, at least 19 paths, minima and saddles relaxed again with 295 atoms): 5.1 h on 16 vCPUs (AMD EPYC).", "The learned potential PET-OMat, relaxations and nudged elastic bands for an interstitial's hops, then single points of the smaller cell in PET-MAD (99 atoms, at least 19 paths, minima and saddles relaxed again with 295 atoms): 5.1 h on 16 vCPUs (AMD EPYC).", "Together these used 162 vCPU-hours."]}}